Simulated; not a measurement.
{"formula": "Cs2NpO2Cl4", "space_group": "C2/m", "property": "orbital make-up of the electronic states", "method": {"name": "r²SCAN+U (U = 1 eV on Np), with Löwdin's projections of the states", "program": "dft", "known_error": "We haven't tested it with a U on an f shell, and without a U another choice of orbitals often changes a share by 10 to 60% of itself, and typically moves a centre by 0.1 eV, or by 0.3 for an early metal's d and 0.7 for a metal's p."}, "notes": ["The DFT code projects the states on free atoms' orbitals, made orthogonal by Löwdin's method, and our own script averages over energy, so counts and shares are approximate.", "A shell's centre is the mean energy of the middle 80% of its filled states, over all its element's atoms, and its marks are the means around their 10% and 90% points. Its count includes its share of the bonds, so a formally empty shell has one too.", "What a shell has below the lowest energy that is counted, as in the 2s bands of N, O and F, is left out, so its count can be short.", "Energies are from the valence-band top, and states are counted down to −12 eV, or −17 for Cs 5p. A shell may have gaps between its marks, so its centre is a mean and needn't be a level. Weight in a distant band can pull a mark far out, and the centre too.", "The U lowers the filled states of the shell that it acts on and raises the empty ones, so these figures depend on its size.", "In reality the 5f states of Np are much changed by spin–orbit coupling and by correlation, which are left out, so their figures are only a rough guide.", "The shares of the highest filled and the lowest empty state are means over any states that are degenerate with them. Those within 0.3 eV can differ, since a flatter band nearby can outweigh that state.", "The rest of the states lies in shells that aren't named, such as most elements' outer s, or in no orbital, as between the atoms. Most metals' empty p shells aren't projected on, so their neighbours' counts and shares take in part of that weight.", "The empty d shell of Cs isn't projected on, so the other atoms' shares take in part of that weight.", "The d shell of Np is wide enough to take in part of the neighbours' states, so its weight in the filled states can be too high.", "These states are calculated without spin–orbit coupling, which would split Cs 5p.", "The remaining notes are on the crystal's structure and ground state.", "The ground state's moments on neptunium are the spins alone, without the orbital moments that spin–orbit coupling brings. The real moments on neptunium, and their order, may be quite different, or they may vanish.", "With spin–orbit coupling a gap in r²SCAN+U is usually too narrow, so it needn't be nearer the real one than the gap without.", "r²SCAN+U can choose the wrong magnetic order, or give one to a crystal that really has none."], "caution": "The crystal's structure or ground state is in some doubt; see the notes after the results.", "values": {"filled_shells": {"Cs 5p": {"electrons_per_atom": 6.0, "centre_eV": -5.91, "lower_mark_eV": -6.0, "upper_mark_eV": -5.7}, "Np 6d": {"electrons_per_atom": 1.8, "centre_eV": -2.69, "lower_mark_eV": -3.2, "upper_mark_eV": -1.5}, "Np 5f": {"electrons_per_atom": 3.8, "centre_eV": -1.31, "lower_mark_eV": -2.4, "upper_mark_eV": 0.0}, "O 2p": {"electrons_per_atom": 4.3, "centre_eV": -2.67, "lower_mark_eV": -3.8, "upper_mark_eV": -1.2}, "Cl 3p": {"electrons_per_atom": 5.5, "centre_eV": -0.94, "lower_mark_eV": -2.0, "upper_mark_eV": -0.3}}, "shares_within_0.3_eV_of_the_valence_band_top_percent": {"Cl 3p": 64, "Np 5f": 29, "O 2p": 5, "the rest": 2}, "shares_within_0.3_eV_of_the_conduction_band_bottom_percent": {"Np 5f": 86, "Cl 3p": 13, "the rest": 1}, "shares_of_the_highest_filled_state_percent": {"Np 5f": 90, "Cl 3p": 9}, "shares_of_the_lowest_empty_state_percent": {"Np 5f": 88, "Cl 3p": 9, "the rest": 2}, "other_spins_edge_below_the_valence_band_top_eV": 0.04, "other_spins_edge_above_the_conduction_band_bottom_eV": 0.55, "top_and_bottom_have_opposite_spins": false}, "structure": {"cell": {"a": 11.988, "b": 7.691, "c": 5.871, "beta": 100.35}, "sites": [["Cs", "4i", 0.3344, 0, 0.6792], ["Np", "2a", 0, 0, 0], ["O", "4i", 0.1159, 0, 0.2304], ["Cl", "8j", 0.1, 0.2508, 0.7957]], "relaxed_in": "r²SCAN+U (U = 1 eV on Np)", "starting_structure": "a calculated one from the Alexandria database"}, "ground_state": {"method": "r²SCAN+U", "program": "dft", "energy_above_hull_meV_per_atom": 0, "magnetic_order": "ferromagnetic", "kind_of_order_is_decided_in_this_method": false}, "notes_on_the_results": {"notes": ["The highest energy at which Cs 5p holds most of the states is −5.76 eV, and the next band begins 2.50 eV above that.", "The remaining notes are on the crystal's structure and ground state.", "The magnetic order is undecided, since the lowest states are too close to rank with confidence.", "The gap depends on the order: in r²SCAN+U and on the same k-points, another state, with opposed spins and no net moment, has a gap that is 0.06 eV wider.", "The electrons with a U may settle in several states, and this is the lowest that a search found in this cell."]}, "run_times": {"this_property": ["r²SCAN+U single point with density of states (9 atoms, 80 k-points, 810-point k-mesh for the density of states, spin-polarised): 36 s on 16 vCPUs (AMD EPYC)."]}}